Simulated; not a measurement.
{"step": "Ru(PhEt)(chd)* → Ru(PhEt)* + chd*", "abbreviations": {"PhEt": "ethylbenzene, C8H10", "chd": "1,3-cyclohexadiene, C6H8"}, "face": "Ru(0001)", "about": "Part of a network of reactions for the thermal atomic layer deposition of Ru on itself. The slab was cut from the crystal at rev-vdW-DF2's lattice (a = 2.711, c = 4.276 Å), and is 6.4 Å thick, with its lowest 50% of atoms held. In rev-vdW-DF2's tests of this slab with Cl, CO and an adatom, a finer k-mesh than the energies' moved an energy of adsorption by up to 0.01 eV (0.5%), a wider cell (where the site was the same) by 0.01 eV (0.6%), and more held layers by 0.07 eV (3.3%), where the percentages are of those energies' mean size.", "method": "Plane-wave PAW DFT in our DFT code. rev-vdW-DF2 made the structures and vibrations, from starts that learned potentials proposed, and r²SCAN+rVV10, optB88-vdW and RPBE are single points on those structures. optB88-vdW is close kin to rev-vdW-DF2, so their agreement shows little, and RPBE has no dispersion, so it binds large fragments too weakly. A star marks what is adsorbed. Each fragment is alone in its cell on a clean face, where a film that grows is crowded and rough. Energies are electronic, with no zero-point energy unless they say so. The slab is Ru100, with its lowest 50 atoms held, in a cell of 1.59 nm² by 27.5 Å, with a dipole correction. Its k-mesh is 2×2 shifted for structures and 3×3 shifted for energies, which are extrapolated from a Gaussian smearing of 0.2 eV. Each energy had a search for lower electronic states. rev-vdW-DF2's also tested for a magnet, and the other methods have spin only where it found one. Wavenumbers are with the slab held still, so by the reduced mass the stretch of a bond to one of its atoms is too low, by up to about half where that atom is much the lighter. Reactants and products are each at their lowest found, and apart, from runs that aren't among those timed here. For a metal complex that any cycle doses, a whole silane, H2, O2, O3 and N2O, that is only among the forms in which it lands from the gas. Free molecules and solids were relaxed in rev-vdW-DF2 too, in cells and meshes of their own, and each method has one cutoff for them and the slab. Atoms count as bonded within 1.22 times the sum of their covalent radii plus 0.1 Å, and hollows of different stacking aren't told apart.", "search": "The learned potential PET-MAD began 64 scans, and refined the lowest, which it also tried at 24 other places. Another learned potential climbed from 32 copies of the lowest tops. DFT tried 1 of the lowest paths, and a lower one may exist. Moves between sites and conformers are taken to be faster than the step. One calculator jumped between all these structures, which is the likely cause of any warning on its trajectory's energy.", "known_errors": ["Against 15 barriers of small molecules on Ru, Rh, Ir and NiAl, derived from measurements (three are those of functionals that match molecular beams, one of them RPBE), the mean absolute error was 0.41 eV (46% of the mean size) in rev-vdW-DF2, 0.50 (55%) in r²SCAN+rVV10, 0.35 (39%) in optB88-vdW and 0.16 (18%) in RPBE. On average rev-vdW-DF2 put the 7 from the gas 0.56 eV (77%) too low, the 5 splittings on the surface 0.29 eV (31%) too low and the 3 recombinations 0.28 eV (22%) too high. In rev-vdW-DF2, 29 differences between them of over 0.2 eV (0.87 on average) were 58% off, and 86% had the right sign. So rev-vdW-DF2 missed our pass mark (0.2 eV and 25%, with differences under 50% off and 85% right in sign). RPBE met it. Trends between faces are barely tested. No measured case had a halogen, a precursor or a large ligand, or was on Mo or a silicide.", "In all 26 whole reactions that were checked against tabulated enthalpies (of metal halides, carbonyls and RuO₄), all four methods put the way from the gaseous precursor to the film too far uphill, by a mean 1.6 to 1.9 eV a molecule (47% to 57% of the mean size). Their spread doesn't show this error, and how it's shared among the steps is unknown.", "A random 162 steps were searched again on PET-MAD alone, about three times as hard and from another seed. In rev-vdW-DF2 its top was over 0.1 eV lower (about 14% of a typical barrier) in 24, and that much higher in 11. Only 10 of the lower ones were converged saddles that lead to the products, and those were at most 0.5 eV lower.", "As a test of the program alone, VASP made r²SCAN+rVV10 single points on the same structures for 1099 steps of smaller fragments without spin. Its barriers differed from our DFT code's by a mean 0.004 eV (0.6% of their mean size), and by at most 0.03."], "outcome": "On the lowest proposed path DFT couldn't converge this step's saddle, so the barrier is only an estimate, which may be too high or too low. The top is no stationary point: DFT relaxed it with its reacting coordinates held where PET-MAD's path was highest, and with springs on any other bond within the adsorbate that was about to part. Its distances from the slab were held too, as a first relaxation slid away from that point or was otherwise unsound. ", "reaction_energy_eV": {"rev-vdW-DF2": -2.22, "r²SCAN+rVV10": -2.41, "optB88-vdW": -2.26, "RPBE": -1.86, "range": "0.55 eV, 25% of their mean size (0.19 eV without RPBE)", "signs": "agree"}, "in_rev-vdW-DF2": {"apart": {"Ru(PhEt)(chd)*": "C to 1 Ru (×4)", "Ru(PhEt)*": "Ru to 3 Ru", "chd*": "C to 1 Ru (×3); C to 2 Ru; H to 1 Ru"}, "at_the_top": {"bonds_to_the_slab_Å": {"C22–Ru(s)": [2.15, 2.39], "C24–Ru(s)": [2.32]}, "own_bonds_Å": {"C2–C6": 1.53, "C6–C9": 1.5, "Ru1–C10": 2.42, "C9–C10": 1.42, "Ru1–C12": 2.19, "C10–C12": 1.41, "Ru1–C14": 2.12, "C12–C14": 1.43, "Ru1–C16": 2.26, "C14–C16": 1.42, "C9–C18": 1.42, "C16–C18": 1.41, "Ru1–C20": 2.09, "Ru1–C22": 2.12, "C20–C22": 1.48, "Ru1–H23": 1.88, "C22–H23": 1.28, "Ru1–C24": 2.26, "C22–C24": 1.51, "C24–C26": 1.53, "C26–C29": 1.51, "Ru1–C32": 2.29, "C20–C32": 1.4, "C29–C32": 1.52}, "bader_charge_e": 0.01, "bader_charges_e": {"Ru1": 0.6, "C2": 0.03, "C6": 0.03, "C9": -0.03, "C10": -0.08, "C12": -0.08, "C14": -0.09, "C16": -0.07, "C18": -0.06, "C20": -0.11, "C22": -0.3, "C24": -0.26, "C26": 0.07, "C29": 0.06, "C32": -0.08}, "work_function_eV": {"clean": 5.29, "with_it": 3.83}, "d_band_centre_of_the_bonded_atoms_when_clean_eV": -1.46, "largest_move_of_a_slab_atom_Å": 0.05, "wavenumbers_cm-1": "21i 5 11 19 39 55 79 89 119 127 155 161 203 215 229 257 283 293 306 353 399 411 465 473 505 515 558 578 603 615 634 636 726 746 777 794 810 821 833 858 873 885 908 927 931 955 958 980 991 1006 1017 1052 1054 1068 1094 1127 1132 1134 1147 1172 1186 1204 1253 1265 1284 1296 1300 1311 1326 1354 1362 1375 1407 1414 1430 1433 1435 1439 1442 1473 1484 1524 2647 2728 2872 2880 2883 2925 2950 2985 2993 3006 3032 3034 3049 3080 3084 3092 3098"}}, "notes": ["Ru(PhEt)(chd)* is taken as it lands from the gas, with no full bond from its Ru to the slab. A form with one may be much lower, and may be the one in which it lands on another face.", "Whatever has over nine atoms other than H is in a wider cell than the rest. Each energy is taken against its own cell's clean slab.", "In RPBE the reactant lies above the free molecule at this structure, so that method's rates here mean little."], "run_times": ["a search for a fragment's poses with the learned potential PET-MAD (133 atoms): 677 s on 16 vCPUs (AMD EPYC).", "a search for a step's saddles with the learned potential PET-MAD (133 atoms): 5,981 s on 16 vCPUs (AMD EPYC).", "rev-vdW-DF2 search for a saddle and its ends in our DFT code, with the learned potential PET-MAD choosing the steps, 2 runs (133 atoms): 12,552 to 14,855 s each on 16 vCPUs (AMD EPYC).", "rev-vdW-DF2 relaxation of a slab in our DFT code (100 atoms): 82 s on 16 vCPUs (AMD EPYC).", "rev-vdW-DF2 single point on a slab in our DFT code, with a search for lower electronic states, 3 runs (100 to 133 atoms): 43 to 2,135 s each on 16 vCPUs (AMD EPYC).", "r²SCAN+rVV10 single point on a slab in our DFT code, with a search for lower electronic states, 2 runs (100 to 133 atoms): 330 to 623 s each on 16 vCPUs (AMD EPYC, Intel Xeon).", "optB88-vdW single point on a slab in our DFT code, with a search for lower electronic states, 2 runs (100 to 133 atoms): 94 to 251 s each on 16 vCPUs (AMD EPYC).", "RPBE single point on a slab in our DFT code, with a search for lower electronic states, 2 runs (100 to 133 atoms): 73 to 221 s each on 16 vCPUs (AMD EPYC).", "searches for saddles and their ends with a learned potential, and not DFT (133 atoms): 31 s on one shared H100.", "rev-vdW-DF2 relaxation of a held top in our DFT code, with the learned potential PET-MAD choosing the steps, 2 runs (133 atoms): 249 to 513 s each on 16 vCPUs (AMD EPYC).", "rev-vdW-DF2 force constants of an adsorbate by finite differences in our DFT code, 6 runs (133 atoms): 1,742 to 2,972 s each on 16 vCPUs (AMD EPYC)."]}